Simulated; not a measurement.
{"formula": "AgAuV2S4", "space_group": "P-3m1", "property": "altermagnetism and spin splitting", "method": {"name": "r²SCAN", "program": "dft", "known_error": "Its classing of a given order agreed with a second analysis for all 137 antiferromagnets in our tests, so it is as sure as the calculated order and structure."}, "notes": ["The values leave out spin–orbit coupling.", "The remaining notes are on the crystal's structure and ground state.", "r²SCAN can choose the wrong magnetic order, or give one to a crystal that really has none."], "caution": "The crystal's structure or ground state is in some doubt; see the notes after the results.", "values": {"is_altermagnet": false, "largest_spin_moment_within_a_sphere_μB": 0.82}, "structure": {"cell": {"a": 3.25, "c": 15.154}, "sites": [["Ag", "1a", 0, 0, 0], ["Au", "1b", 0, 0, 0.5], ["V", "2d", "1/3", "2/3", 0.2524], ["S", "2c", 0, 0, 0.1581], ["S", "2c", 0, 0, 0.3465]], "relaxed_in": "r²SCAN", "starting_structure": "a calculated one from the Open Quantum Materials Database"}, "ground_state": {"method": "r²SCAN", "program": "dft", "energy_above_hull_meV_per_atom": 4, "magnetic_order": "antiferromagnetic"}, "notes_on_the_results": {"notes": ["In the calculated order, spins are opposed in 2/3 of the V–V pairs at 3.25 Å. The real crystal's pattern can be another.", "It isn't an altermagnet, since a translation takes one spin's atoms to the other's, which makes the two spins' bands the same at every k-point. None of the orders that were searched is one.", "The remaining notes are on the crystal's structure and ground state.", "In its magnetic order, a distortion strains the crystal by up to 0.5% and shifts atoms by up to 0.04 Å, which is averaged out in the structure that is given.", "Calculated moments can open a gap as narrow as this crystal's in one that is really a metal, as r²SCAN's do in TaSe₂, though a real gap may also be wider."]}}